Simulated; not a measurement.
{"formula": "NaAcSe2", "space_group": "R-3m", "property": "band gap", "method": {"name": "HSE06, without phonons or spin–orbit coupling, but for the values that name the coupling", "program": "dft", "known_error": "In our tests on 150 semiconductors to which it gave 1 to 4 eV, HSE06 missed the measured gap by 0.3 eV on average, and was up to about 1 eV too narrow in ionic ones."}, "notes": ["HSE06's band edges were sought on its k-mesh, at points where the ground state's bands lie at or near their edges, and where its own levels pointed to a narrower gap. So a place that symmetry doesn't fix is usually taken from those bands, and is only rough.", "The change that spin–orbit coupling makes to the gap is from HSE06 made self-consistent with it.", "In our tests on 16 gaps under 4 eV, HSE06 with the coupling was 0.2 eV narrower than measured on average, and it can be 1 eV narrower in an ionic crystal.", "Coordinates of k are in the reciprocal axes of the conventional cell."], "values": {"band_gap_eV": 3.06, "gap_type": "indirect", "valence_top_at": "near k = (0.05, 0.04, 0)", "conduction_bottom_at": "zone-boundary point k = (0, 0.5, 1)", "least_direct_gap_eV": 3.55, "least_direct_gap_at": "zone-boundary point k = (0, 0.5, 1)", "band_gap_with_spin_orbit_eV": 2.97, "least_direct_gap_with_spin_orbit_eV": 3.4}, "structure": {"cell": {"a": 4.486, "c": 20.654}, "sites": [["Na", "3a", 0, 0, 0], ["Ac", "3b", 0, 0, 0.5], ["Se", "6c", 0, 0, 0.2497]], "relaxed_in": "r²SCAN+rVV10", "starting_structure": "a calculated one from the Alexandria database"}, "ground_state": {"method": "r²SCAN+rVV10", "program": "dft", "energy_above_hull_meV_per_atom": 0, "band_gap_eV": 2.65, "band_gap_with_spin_orbit_eV": 2.58, "magnetic_order": "none"}, "run_times": {"this_property": ["HSE06 single point with band energies, 2 runs (4 atoms): 11 s (32 k-points, bands at 1 k-point) and 30 s (108 k-points, bands at 4 k-points) on 16 vCPUs (Intel Xeon).", "HSE06+SOC single point with band energies (4 atoms, 32 k-points, bands at 1 k-point): 2.2 min on 16 vCPUs (Intel Xeon).", "Together these used 46 vCPU-minutes."]}}